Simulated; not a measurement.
{"formula": "PrNi", "space_group": "Cmcm", "property": "plasma frequency and Fermi velocity", "method": {"name": "r²SCAN", "program": "Our DFT code and BoltzTraP2 26.3.1", "known_error": "In our tests on 28 metals, its plasma frequencies missed the measured ones by 13% in the median and were mostly too high, most of all in the magnets Fe and FeSn, at 1.7 and 2.6 times the measured."}, "notes": ["BoltzTraP2 interpolated the bands from 968 irreducible k-points. The sums over the Fermi surface are at 300 K, without spin–orbit coupling. The plasma frequency is Drude's, unscreened. All electrons are taken to have one mean free path λ, which isn't calculated. Correlations that make electrons heavier are left out.", "The remaining notes are on the crystal's structure and ground state.", "Pr is calculated as trivalent, with its 4f electrons held in the core, so their moment and levels are left out. Its PAW file is pslibrary's, regenerated with an added f projector that was set by agreement with VASP."], "values": {"plasma_frequency_eV": 4.29, "rms_fermi_velocity_1e5_m_per_s": 4.52, "resistivity_times_mean_free_path_1e-16_ohm_m2": 12.6, "lowest_plasma_frequency_eV": 3.04, "highest_plasma_frequency_eV": 5.08, "resistivity_times_mean_free_path_along_best_axis_1e-16_ohm_m2": 9.02, "resistivity_times_mean_free_path_along_worst_axis_1e-16_ohm_m2": 23.1}, "structure": {"cell": {"a": 3.856, "b": 10.713, "c": 4.311}, "sites": [["Pr", "4c", 0, 0.1369, 0.25], ["Ni", "4c", 0, 0.4322, 0.25]], "relaxed_in": "r²SCAN", "starting_structure": "a measured one from the Crystallography Open Database"}, "ground_state": {"method": "r²SCAN", "program": "our DFT code", "energy_above_hull_meV_per_atom": 0, "magnetic_order_without_4f_moments": "none"}, "notes_on_the_results": {"notes": ["The plasma frequency is 5.08 eV along c, 4.49 along a and 3.04 along b, with a root mean square of 4.29.", "The resistivity times λ is 9.02 × 10⁻¹⁶ Ω m² along c, 11.9 along a and 23.1 along b, with a harmonic mean of 12.6."]}, "run_times": {"this_property": ["Our DFT code, r²SCAN single point with band energies, 4 runs (4 atoms, 480 k-points): from 11 s (bands at 150 k-points) to 17 s (bands at 320 k-points) on 4 vCPUs (AMD EPYC), summing to 58 s.", "Our DFT code, r²SCAN single point with band energies (4 atoms, 480 k-points, bands at 968 k-points): 9 s on 16 vCPUs (AMD EPYC).", "BoltzTraP2, band interpolation and Boltzmann transport, 3 runs (4 atoms, 3 bands): from 4 s (150 irreducible k-points) to 7 s (968 irreducible k-points) on 4 vCPUs (Intel Xeon), summing to 15 s.", "Together these used 7.3 vCPU-minutes."]}}